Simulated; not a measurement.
{"series": "The resistance of the Σ37 (743)[-111] symmetric tilt boundary in cubic conductors", "what_changes": "the conductor, and with it any crystal structure and the boundary's lowest form, such as which element lies on its plane", "about": "These values are gathered from the members' own records, and the series may have further members that aren't given here. A pair of members is compared in the methods that have both. The methods disagree on it if two put it in opposite orders, each by more than any stated margin, and it's otherwise too close to tell if one is within that margin. Signs are counted likewise. A percentage is null where the mean size is within the margin. Agreement between methods doesn't show that they're right.", "quantities": [{"quantity": "the specific resistance at 300 K, in fΩ m²", "methods_and_checks": [{"for": ["Al (fcc)", "Mo (bcc)", "Nb (bcc)", "Rh (fcc)"], "about": "Landauer transmission from plane-wave DFT, in r²SCAN, PBEsol and LAK (the meta-GGA of Lebeda, Aschebrock and Kümmel), across one flat, ordered boundary that r²SCAN relaxed from potentials' proposals. The resistance leaves out the perfect crystals' ballistic one. This method missed its lab check. As a share of what measured polycrystals show for each boundary crossed, which is itself uncertain by up to twofold, the median resistance of clean coincidence boundaries was about 90% in Al, 20% in Cu and 20% in Ni. Against less certain measurements it was about 50% in Au and 80% in Mo. Aluminium's coherent twin resisted 9 times as much as in its one measurement, in each of two programs. Earlier studies by this method missed too, as real boundaries in bulk metals resisted more than the calculated ones."}, {"for": ["CoAl (CsCl type)"], "about": "The resistance leaves out the perfect crystals' ballistic one. We found no usable measurement of the resistance of a boundary or fault in such a compound. On elemental metals' clean boundaries this method missed its lab check, as in earlier studies, since real polycrystals resisted up to several times as much."}, {"for": ["IrAl (CsCl type)"], "about": "Landauer transmission from plane-wave DFT, in r²SCAN, PBEsol, LAK (the meta-GGA of Lebeda, Aschebrock and Kümmel) and PBEsol+SOC (with spin–orbit coupling), across one flat, ordered boundary that r²SCAN relaxed from potentials' proposals. The resistance leaves out the perfect crystals' ballistic one. We found no usable measurement of the resistance of a boundary or fault in such a compound. On elemental metals' clean boundaries this method missed its lab check, as in earlier studies, since real polycrystals resisted up to several times as much."}, {"for": ["NiAl (CsCl type)", "RhAl (CsCl type)", "RuAl (CsCl type)"], "about": "Landauer transmission from plane-wave DFT, in r²SCAN, PBEsol and LAK (the meta-GGA of Lebeda, Aschebrock and Kümmel), across one flat, ordered boundary that r²SCAN relaxed from potentials' proposals. The resistance leaves out the perfect crystals' ballistic one. We found no usable measurement of the resistance of a boundary or fault in such a compound. On elemental metals' clean boundaries this method missed its lab check, as in earlier studies, since real polycrystals resisted up to several times as much."}, {"for": ["Ta (bcc)", "W (bcc)"], "about": "Landauer transmission from plane-wave DFT, in r²SCAN, PBEsol, LAK (the meta-GGA of Lebeda, Aschebrock and Kümmel) and PBEsol+SOC (with spin–orbit coupling), across one flat, ordered boundary that r²SCAN relaxed from potentials' proposals. The resistance leaves out the perfect crystals' ballistic one. This method missed its lab check. As a share of what measured polycrystals show for each boundary crossed, which is itself uncertain by up to twofold, the median resistance of clean coincidence boundaries was about 90% in Al, 20% in Cu and 20% in Ni. Against less certain measurements it was about 50% in Au and 80% in Mo. Aluminium's coherent twin resisted 9 times as much as in its one measurement, in each of two programs. Earlier studies by this method missed too, as real boundaries in bulk metals resisted more than the calculated ones."}, {"for": ["V (bcc)"], "about": "The resistance leaves out the perfect crystals' ballistic one. This method missed its lab check. As a share of what measured polycrystals show for each boundary crossed, which is itself uncertain by up to twofold, the median resistance of clean coincidence boundaries was about 90% in Al, 20% in Cu and 20% in Ni. Against less certain measurements it was about 50% in Au and 80% in Mo. Aluminium's coherent twin resisted 9 times as much as in its one measurement, in each of two programs. Earlier studies by this method missed too, as real boundaries in bulk metals resisted more than the calculated ones."}], "members": [{"member": "Al (fcc)", "r²SCAN": 0.352, "PBEsol": 0.311, "LAK": 0.362}, {"member": "CoAl (CsCl type)"}, {"member": "IrAl (CsCl type)", "note": "The bicrystal in which it was searched was distorted even in its grains' middles, so thicker grains may have another form. In LAK: a crystal's potential in the slab strays from its bulk's by over 0.15 eV somewhere, so the slab may be too short. In the transmission's longer slab r²SCAN leaves a force of 0.27 eV/Å on a relaxed atom.", "r²SCAN": 7.02, "PBEsol": 6.32, "LAK": 8.37, "PBEsol+SOC": 7.38}, {"member": "Mo (bcc)", "note": "In the transmission's longer slab r²SCAN leaves a force of 0.11 eV/Å on a relaxed atom.", "r²SCAN": 0.74, "PBEsol": 0.717, "LAK": 0.773}, {"member": "Nb (bcc)", "note": "The bicrystal in which it was searched was distorted even in its grains' middles, so thicker grains may have another form.", "r²SCAN": 0.552, "PBEsol": 0.531, "LAK": 0.577}, {"member": "NiAl (CsCl type)", "note": "Few or none of the search's random starts led straight to this form, so a lower one may well exist. The bicrystal in which it was searched was distorted even in its grains' middles, so thicker grains may have another form.", "r²SCAN": 0.432, "PBEsol": 0.414, "LAK": 0.462}, {"member": "Rh (fcc)", "r²SCAN": 0.407, "PBEsol": 0.415, "LAK": 0.394}, {"member": "RhAl (CsCl type)", "note": "The bicrystal in which it was searched was distorted even in its grains' middles, so thicker grains may have another form. In the transmission's longer slab r²SCAN leaves a force of 0.14 eV/Å on a relaxed atom.", "r²SCAN": 2.88, "PBEsol": 2.8, "LAK": 3.0}, {"member": "RuAl (CsCl type)", "note": "The bicrystal in which it was searched was distorted even in its grains' middles, so thicker grains may have another form. In the transmission's longer slab r²SCAN leaves a force of 0.11 eV/Å on a relaxed atom.", "r²SCAN": 0.771, "PBEsol": 0.739, "LAK": 0.815}, {"member": "Ta (bcc)", "note": "Its disturbed atoms lie in separate layers, or spread over more than 9 Å, so it may include a fault beside the named boundary, and its values are those of the whole. The bicrystal in which it was searched was distorted even in its grains' middles, so thicker grains may have another form. An atom moved by 0.2 Å in the last relaxation, so this form differs from the bicrystal's.", "r²SCAN": 0.574, "PBEsol": 0.546, "LAK": 0.609, "PBEsol+SOC": 0.557}, {"member": "V (bcc)"}, {"member": "W (bcc)", "note": "The bicrystal in which it was searched was distorted even in its grains' middles, so thicker grains may have another form. In the transmission's longer slab r²SCAN leaves a force of 0.11 eV/Å on a relaxed atom.", "r²SCAN": 1.18, "PBEsol": 1.11, "LAK": 1.36, "PBEsol+SOC": 1.31}]}]}